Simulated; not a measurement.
{"formula": "Y6C3Te2", "space_group": "C2/m", "property": "vacancy", "of": {"defect": "Y vacancy", "site": ["Y", "4i", 0.2708, 0, 0.8187], "charge": 0}, "method": {"name": "r²SCAN supercell, relaxed in a fixed cell", "program": "dft", "known_error": "In 25 pure metals the vacancy's energy was 0.3 eV from the measured one on average and up to 1.1 eV off; no alloy or metallic compound was checked, and of magnetic compounds only two oxides, whose O vacancies were 0.3 and 0.9 eV too high."}, "notes": ["It is in a ferromagnetic supercell of 55 atoms that repeats every 11.2 Å.", "In the compound the chemical potential of Y is at most its element's, and wherever it is lower, the vacancy costs less by as much.", "An element's sites are numbered in the order in which the structure lists them.", "The values leave out spin–orbit coupling.", "The remaining notes are on the crystal's structure and ground state.", "r²SCAN can give a metal moments that are too large, or that the real one lacks, and can choose the wrong order."], "structure": {"cell": {"a": 6.49, "b": 11.252, "c": 7.405, "beta": 107.13}, "sites": [["Y", "4i", 0.2708, 0, 0.8187], ["Y", "8j", 0.228, 0.1674, 0.1851], ["C", "2a", 0, 0, 0], ["C", "4g", 0, 0.3297, 0], ["Te", "4h", 0, 0.1658, 0.5]], "relaxed_in": "r²SCAN", "starting_structure": "a calculated one from the Alexandria database"}, "values": {"formation_energy_with_its_atom_put_in_its_element_eV": 3.4, "the_same_with_no_atom_moved_eV": 4.71, "element_as": "hcp Y (space group P6_3/mmc, ferromagnetic in r²SCAN, unlike the real metal; the moments lower that metal by about 40 meV per Y atom)", "change_of_net_moment_muB": -0.4}, "ground_state": {"method": "r²SCAN", "program": "dft", "energy_above_hull_meV_per_atom": 0, "magnetic_order": "ferromagnetic"}, "notes_on_the_results": {"notes": ["Of the sites that DFT relaxed, the cheapest is Y1.", "Relaxing moves the nearest atoms: 3 C by 0.27 Å outwards on average.", "A learned potential (PET-OMat) gave DFT its first guesses, and found no other low minimum by pushing the atoms around this vacancy. From the undistorted crystal, DFT reached the same energy. Also relaxed: Y2, 0.08 eV higher (its largest move is C's 0.30 Å)."]}, "run_times": {"this_property": ["The learned potential PET-OMat, relaxations of a supercell with a vacancy (54 atoms, 2 defect positions): 52 s on 16 vCPUs (AMD EPYC).", "r²SCAN relaxation in a fixed cell, 4 runs (18 k-points, spin-polarised): from 1.9 min (54 atoms, 5 steps) to 2.6 min (54 atoms, 6 steps) on 16 vCPUs, summing to 8.8 min.", "r²SCAN single point, 5 runs (spin-polarised): from 48 s (54 atoms, 18 k-points) to 11 min (54 atoms, 120 k-points) on 16 vCPUs, summing to 23 min.", "r²SCAN single point (11 atoms, 90 k-points, spin-polarised): 31 s on 4 vCPUs (Intel Xeon).", "Together these used 8.7 vCPU-hours.", "Its runs, timed or not, include those on the perfect crystal, but not any shared ones behind its element's energy."]}}